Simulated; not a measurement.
{"formula": "K3SmAs2S8", "space_group": "C2/c", "property": "relaxed structure and ground state", "method": {"name": "AM05", "program": "VASP 6.6.1", "in_general": "The crystal is relaxed with density functional theory in VASP, a plane-wave PAW code, using AM05, a GGA functional, with spin. DFT starts from a learned potential's guess (PET-MAD or PET-OMat) where that lies near the starting structure, and from the starting structure too where the guess goes far. A few collinear magnetic orders are tried wherever a moment survives, and the relaxation keeps the starting symmetry unless such an order lowers it. All this is at 0 K, for perfectly ordered crystals, without zero-point energy, spin–orbit coupling, a Hubbard U or long-range dispersion forces. VASP gives the energies, forces and stresses, and our own optimiser moves the atoms and the cell, with the stress corrected for the finite cutoff.", "caveats": ["Sm's empty 4f level may really lie below the conduction band, and narrow the gap.", "Holding 4f in the core can leave false steps in formation energy against La and Lu, which keep it in the valence. We haven't measured them in AM05. A frozen 4f shell overstates the lanthanides' contraction. In our r²SCAN tests against measured cells, insulators' volumes were typically 2% too large with Pr or Nd and 1 to 2% too small with Dy to Tm, against 0.5% too large with Y, La or Lu.", "Our PAW files hold the 4f electrons of Sm in the core, as those of a trivalent ion, so its 4f moments and levels are left out unless a method treats that shell by name."]}, "notes": ["Sm is calculated as trivalent, with its 4f electrons held in the core, so their moment and levels are left out."], "structure": {"cell": {"a": 10.482, "b": 19.315, "c": 9.092, "beta": 118.36}, "sites": [["K", "4a", 0, 0, 0], ["K", "4e", 0, 0.2473, 0.25], ["K", "4e", 0, 0.4976, 0.25], ["Sm", "4e", 0, 0.7433, 0.25], ["As", "8f", 0.2171, 0.3736, 0.0999], ["S", "8f", 0.0156, 0.3545, 0.5288], ["S", "8f", 0.1832, 0.1794, 0.6599], ["S", "8f", 0.2018, 0.1744, 0.0565], ["S", "8f", 0.2469, 0.017, 0.8732]], "relaxed_in": "AM05", "starting_structure": "a measured one from the Crystallography Open Database", "before_relaxation": {"space_group": "C2/c", "cell": {"a": 10.374, "b": 18.823, "c": 8.848, "beta": 117.01}, "sites": [["K", "4a", 0, 0, 0], ["K", "4e", 0, 0.2362, 0.25], ["K", "4e", 0, 0.495, 0.25], ["Sm", "4e", 0, 0.743, 0.25], ["As", "8f", 0.218, 0.3769, 0.104], ["S", "8f", 0.0129, 0.3562, 0.5177], ["S", "8f", 0.1835, 0.1768, 0.6524], ["S", "8f", 0.2008, 0.1718, 0.0593], ["S", "8f", 0.2461, 0.0115, 0.8716]]}}, "values": {"volume_Å3_per_atom": 28.93, "density_g_per_cm3": 2.76, "band_gap_eV": 1.82, "least_direct_gap_eV": 1.94, "magnetic_order_without_4f_moments": "none"}, "measured": ["Measured at 220 K: a = 10.374 Å, b = 18.823 Å, c = 8.848 Å and β = 117.01° (Wu et al., Inorganic Chemistry, 2006; COD 4332844). The relaxed volume is 5.2% larger. In the measured cell, the relaxed fractional coordinates put every atom within 0.21 Å of its measured place."], "notes_on_the_results": {"notes": ["Relaxed K₃SmAs₂S₈: space group C2/c, 28 atoms in the primitive cell, 28.93 Å³ per atom, 2.76 g/cm³", "Neighbours: K1 has 8 S (4 at 3.16 to 3.31 and 4 at 3.88 to 3.89 Å). K2 and K3 have 8 S at 3.21 to 3.70 Å [more S from 4.39 Å]. Sm has 8 S at 2.82 to 3.07 Å. As has 4 S (1 at 2.14 and 3 at 2.18 Å) [AsS₄ tetrahedron, angles 105 to 113°]. S1 and S2 have 1 As at 2.18 Å, 1 Sm at 2.82 to 2.84 Å and 3 K at 3.22 to 3.89 Å. S3 has 1 As at 2.18 Å, 2 Sm at 3.03 and 3.07 Å and 2 K at 3.62 and 3.88 Å. S4 has 1 As at 2.14 Å and 4 K at 3.16 to 3.35 Å. The shortest K–As distance is 3.82 Å.", "DFT ends in this structure both from the starting structure and from a learned potential's guess.", "Elemental S couldn't be calculated in AM05, so there is no formation energy.", "Holding 4f in the core can leave false steps in formation energy against La and Lu, which keep it in the valence. We haven't measured them in AM05. A frozen 4f shell overstates the lanthanides' contraction. In our r²SCAN tests against measured cells, insulators' volumes were typically 2% too large with Pr or Nd and 1 to 2% too small with Dy to Tm, against 0.5% too large with Y, La or Lu. Sm's empty 4f level may really lie below the conduction band, and narrow the gap.", "Magnetism: no moments survive from a start with parallel spins. Sm's 4f moment is left out, since its 4f electrons are held in the core.", "Band gap (AM05): 1.82 eV, indirect, from the zone-boundary point k = (0, 1, 0) to Γ. The least direct gap is 1.94 eV, at the zone-boundary point k = (0, 1, 0). Here k is in the reciprocal axes of the conventional cell."]}, "run_times": {"this_calculation": ["The learned potential PET-OMat, first guess at the structure, which DFT may not use (28 atoms): 13 s on 4 vCPUs (AMD EPYC).", "VASP, AM05 single point, 3 runs (28 atoms): from 63 s to 2.5 min (both of those: 6 k-points, spin-polarised, light settings) on 32 vCPUs, summing to 5.9 min.", "The learned potential PET-OMat, finite-difference Hessian to precondition DFT's relaxation, 2 runs (28 atoms): 15 to 18 s each on 4 vCPUs (AMD EPYC).", "VASP, AM05 relaxation, 2 runs (28 atoms): 3.2 min (6 k-points, 3 steps) and 3.7 min (4 k-points, 4 steps) on 32 vCPUs (AMD EPYC).", "VASP, AM05 single point with band energies (28 atoms, 16 k-points, bands at 55 k-points): 5.6 min on 32 vCPUs (Intel Xeon).", "Together these used 9.9 vCPU-hours."]}}